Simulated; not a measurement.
{"formula": "Ba4Sn3O10", "space_group": "I4/mmm", "property": "point defect", "of": {"defect": "La on Ba's site", "site": ["Ba", "4e", 0, 0, 0.2969]}, "method": {"name": "HSE06 supercell at one k-point, with the atoms held where r²SCAN left them after a search in PBEsol, and corrected for its size", "program": "VASP 6.6.1, with our DFT code for the band gap and the permittivities, and pydefect 0.10.1 for the correction", "known_error": "Twenty donors' levels were 0.13 eV from measured ones on average, but the eight deeper than 0.1 eV were 0.3 off and the worst 1.2."}, "notes": ["Charges from +1 to −1 were calculated, in a supercell of 85 atoms whose images lie 9.3 Å apart. There, at one mean-value k-point, away from Γ, VASP relaxed eleven defect structures with PBEsol, and then, with r²SCAN, the best at each charge that the defect held. A relaxation stops, often at its first step in the second functional, once it is predicted to gain under 4 meV more in the first or 8 meV in the second, and that gain is counted. One that runs out of steps may have up to 50 meV left. The size correction (after Kumagai and Oba) uses a static permittivity of 14.9 to 18.6 by axis. Of two sites it is on the one that is lowest at a charge of +1, by 0.05 eV in PBEsol. Its other charges were started only there, and on another site its levels may differ.", "Only the nearest neighbours are listed, so longer bonds may be left out.", "The remaining notes are on the crystal's structure and ground state.", "The gap of an oxide of Zn, Cd, In or tetravalent Sn in r²SCAN is often half the real one."], "caution": "Some of these results are doubtful; see the notes after them.", "structure": {"cell": {"a": 4.143, "c": 29.83}, "sites": [["Ba", "4e", 0, 0, 0.2969], ["Ba", "4e", 0, 0, 0.4313], ["Sn", "2a", 0, 0, 0], ["Sn", "4e", 0, 0, 0.1387], ["O", "4c", 0, 0.5, 0], ["O", "4e", 0, 0, 0.0692], ["O", "4e", 0, 0, 0.2078], ["O", "8g", 0, 0.5, 0.1379]], "relaxed_in": "r²SCAN", "starting_structure": "a calculated one from the Alexandria database"}, "values": {"host_band_gap_eV": 3.13, "stable_charges": [1, 0], "transition_levels": [{"charges": "+1/0", "above_valence_band_eV": 3.11, "below_conduction_band_eV": 0.01, "kind": "shallow donor"}]}, "ground_state": {"method": "r²SCAN", "program": "our DFT code", "energy_above_hull_meV_per_atom": 0, "magnetic_order": "none"}, "notes_on_the_results": {"notes": ["VASP then ran HSE06 on two of the defect's structures and on the perfect cell, with the atoms held. Those are the states that were stable in r²SCAN or might become so, with any other spin that lay lowest in PBEsol but that neither of the two could hold, and the hybrid hasn't tested any other charge. The valence-band top is the perfect cell's highest level, moved by r²SCAN's step from its k-point to the true top, and the gap of 3.1 eV is HSE06's by our DFT code. These values leave out spin–orbit coupling, which hardly changes the ground state's gap.", "As the Fermi level rises through the gap, the defect's charge goes from +1 to 0. (+1/0) is shallow: no deeper state of its electron was found, and a hydrogen-like model with a calculated band mass of 0.34 free-electron masses binds it by roughly 0.015 eV. No negative state was found to be stable in the gap.", "Counting from the valence-band top, the study from r²SCAN's energies, in the same gap, has (+1/0) shallow, about 0.015 eV from the conduction-band bottom by a hydrogen-like model.", "At a charge of +1, it has 9 O at 2.57 to 2.73 Å, where Ba had 9 O at 2.66 to 2.93 Å.", "In HSE06 some of the charge is in a band at a charge of 0, so that state is left out.", "Where La has a partly filled d or f shell, its levels are less sure, since its structures and spins come from semilocal functionals, and a hybrid too can misplace such a shell. At a charge of −1 the extra electrons spread widely from each of the search's usual starting structures that settled in PBEsol, whose conduction band lies too low. So four distorted starting structures were relaxed again at a k-point where that band lies 1.40 eV higher. None gave a settled structure with those electrons localised in the gap. A DX centre isn't ruled out.", "These further numbers aren't settled. A state at a charge of 0 isn't counted, since some of the charge is in a band. If it is counted, then by HSE06's own states, at +1 and 0, (+1/0) lies 0.51 eV inside the conduction band. The energy of so spread an electron depends on the cell. At its one k-point, the perfect crystal's lowest empty level lies 0.75 eV above the conduction-band bottom, and the electron gains up to 0.10 eV by exchange with itself.", "A shallow level's depth isn't the hybrid's own, since the model takes its mass and permittivity from the study in r²SCAN. HSE06 often makes so wide a gap too narrow, by a few tenths of an eV or, in the widest, by over 2 eV, so levels may lie further from one edge or both than is given, and one just inside the true gap may be missed."]}, "run_times": {"this_property": ["Our DFT code, r²SCAN single point (17 atoms, 49 k-points): 8 s on 4 vCPUs (AMD EPYC).", "Our DFT code, HSE06 single point with band energies (17 atoms, 49 k-points, bands at 2 k-points): 71 s on 16 vCPUs (AMD EPYC).", "Our DFT code, r²SCAN single point with band energies (17 atoms, 81 k-points, bands at 4 k-points): 13 s on 4 vCPUs (AMD EPYC).", "Our DFT code, r²SCAN DFPT Γ-point phonons, permittivity and Born charges with their ground state (17 atoms, 81 k-points, further k-points of its own for the field's response): 46 s on 16 vCPUs (AMD EPYC).", "pydefect, finite-size charge corrections, 12 runs: 2 to 3 s each on 4 vCPUs (AMD EPYC), summing to 25 s.", "Its runs, timed or not, include those on the perfect crystal, and the semilocal search for the defect's structures."]}}